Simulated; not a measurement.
{"material": "amorphous Hf₀.₇Al₀.₃O₁.₈₅ on GaN", "family": "amorphous insulators on GaN and silicon carbide", "design": {"channel": "GaN", "host": "Hf", "guest": "Al", "share": 0.3, "nitrogen": 0}, "what": "one periodic stack of amorphous Hf₀.₇Al₀.₃O₁.₈₅ and GaN(0001), with two interfaces", "formula": "Al12Ga120Hf28H18N120O83", "method": "Quenched from the melt with the learned potential PET-MAD, and partly relaxed in r²SCAN with the channel's inner planes held. The barriers use this stack's line-up, HSE06 edges for the channel, and dielectric-dependent PBE0 edges for the vibrating glass. The channel is two mirrored halves, whose backs are capped with hydrogen and face each other across a gap.", "check_against_measurements": {"summary": "Barriers for holes were compared with 18 photoemission values from three groups, mostly of simple oxides on GaN. A change of insulator within one group's values was 0.63 eV off, against 1.03 eV for predicting no change, but among the metal oxides alone it was hardly better than predicting no change. Barriers for electrons failed the same check (1.6 eV off, no better than no change), and oxynitrides, the interface's own dipole and the other properties are unchecked.", "properties": {"barrier for holes": {"bar": "missed, with an error in a change of 0.63 eV, where 0.5 was allowed and predicting no change gives 1.03", "least_change_taken_as_resolved": "0.65 eV"}}, "failed": {"barrier for electrons": "an error in a change of 1.63 eV, against a bar of 0.50 and 1.60 for predicting no change"}}, "caveats": ["The hybrid's gaps of these glasses can miss those of real films by about 2 eV either way. Silica's is 9.9 eV against a measured 8.9 (Afanas'ev and Stesmans, 2000), and MgO's barriers on GaN are 2.3 eV for holes and 0.1 for electrons, against a measured 1.2 and 2.8 (Supardan and colleagues, 2019)."], "caution": "Some of these results are doubtful; see the notes after them.", "against_photoemission": "This very pair wasn't compared. In the check's HfO₂ on GaN, the barrier for holes is 0.31 eV above the median of 2 series of measurements (whose values span 1.3 eV). This design may miss by another amount.", "quench_ps": 13.8, "barriers_ev": {"electrons": 2.565, "holes": 0.659}, "r2scan_gap_at_one_k_point_ev": 1.897, "largest_force_left_ev_angstrom": 0.056, "structure_from_learned_potential": {"lattice_angstrom": [[9.567, 5.524, 0.0], [-9.567, 5.524, 0.0], [0.0, 0.0, 46.764]], "sites_fractional": [["Ga", 0.0039, 0.4975, 0.5971], ["Ga", 0.1679, 0.8289, 0.5999], ["Ga", 0.0081, 0.0061, 0.604], ["Ga", 0.1552, 0.3172, 0.5987], ["Ga", 0.3408, 0.6659, 0.5993], ["Ga", 0.3353, 0.172, 0.5984], ["Ga", 0.5036, 0.5011, 0.5993], ["Ga", 0.6697, 0.8381, 0.6009], ["Ga", 0.5013, 0.0044, 0.6009], ["Ga", 0.6685, 0.3357, 0.5996], ["Ga", 0.8373, 0.6672, 0.6012], ["Ga", 0.8333, 0.1674, 0.5987], ["N", 0.1732, 0.6663, 0.5857], ["N", 0.3328, 0.9995, 0.5876], ["N", 0.1681, 0.1603, 0.5843], ["N", 0.3294, 0.4919, 0.5877], ["N", 0.5026, 0.8371, 0.5867], ["N", 0.5031, 0.3363, 0.5852], ["N", 0.6721, 0.6719, 0.5867], ["N", 0.8387, 0.0006, 0.5879], ["N", 0.6654, 0.168, 0.5857], ["N", 0.837, 0.5015, 0.5866], ["N", 0.0022, 0.8338, 0.5877], ["N", 0.9979, 0.3301, 0.5842], ["Ga", 0.1679, 0.6671, 0.544], ["Ga", 0.3333, 0.9998, 0.5449], ["Ga", 0.1662, 0.1649, 0.5437], ["Ga", 0.3326, 0.4984, 0.5448], ["Ga", 0.5008, 0.8344, 0.5446], ["Ga", 0.5003, 0.3337, 0.5439], ["Ga", 0.6681, 0.668, 0.5448], ["Ga", 0.835, 0.9998, 0.5453], ["Ga", 0.6662, 0.1669, 0.5443], ["Ga", 0.8333, 0.5004, 0.5444], ["Ga", 0.0001, 0.834, 0.5454], ["Ga", 0.9996, 0.3325, 0.5433], ["N", 0.0, 0.5, 0.5308], ["N", 0.1667, 0.8333, 0.5308], ["N", 0.0, 0.0, 0.5308], ["N", 0.1667, 0.3333, 0.5308], ["N", 0.3333, 0.6667, 0.5308], ["N", 0.3333, 0.1667, 0.5308], ["N", 0.5, 0.5, 0.5308], ["N", 0.6667, 0.8333, 0.5308], ["N", 0.5, 0.0, 0.5308], ["N", 0.6667, 0.3333, 0.5308], ["N", 0.8333, 0.6667, 0.5308], ["N", 0.8333, 0.1667, 0.5308], ["Ga", 0.0, 0.5, 0.4889], ["Ga", 0.1667, 0.8333, 0.4889], ["Ga", 0.0, 0.0, 0.4889], ["Ga", 0.1667, 0.3333, 0.4889], ["Ga", 0.3333, 0.6667, 0.4889], ["Ga", 0.3333, 0.1667, 0.4889], ["Ga", 0.5, 0.5, 0.4889], ["Ga", 0.6667, 0.8333, 0.4889], ["Ga", 0.5, 0.0, 0.4889], ["Ga", 0.6667, 0.3333, 0.4889], ["Ga", 0.8333, 0.6667, 0.4889], ["Ga", 0.8333, 0.1667, 0.4889], ["N", 0.1667, 0.6667, 0.4752], ["N", 0.3333, 1.0, 0.4752], ["N", 0.1667, 0.1667, 0.4752], ["N", 0.3333, 0.5, 0.4752], ["N", 0.5, 0.8333, 0.4752], ["N", 0.5, 0.3333, 0.4752], ["N", 0.6667, 0.6667, 0.4752], ["N", 0.8333, 1.0, 0.4752], ["N", 0.6667, 0.1667, 0.4752], ["N", 0.8333, 0.5, 0.4752], ["N", 0.0, 0.8333, 0.4752], ["N", 1.0, 0.3333, 0.4752], ["Ga", 0.1667, 0.6667, 0.4334], ["Ga", 0.3333, 1.0, 0.4334], ["Ga", 0.1667, 0.1667, 0.4334], ["Ga", 0.3333, 0.5, 0.4334], ["Ga", 0.5, 0.8333, 0.4334], ["Ga", 0.5, 0.3333, 0.4334], ["Ga", 0.6667, 0.6667, 0.4334], ["Ga", 0.8333, 1.0, 0.4334], ["Ga", 0.6667, 0.1667, 0.4334], ["Ga", 0.8333, 0.5, 0.4334], ["Ga", 0.0, 0.8333, 0.4334], ["Ga", 1.0, 0.3333, 0.4334], ["N", 0.0, 0.5, 0.4197], ["N", 0.1667, 0.8333, 0.4197], ["N", 0.0, 0.0, 0.4197], ["N", 0.1667, 0.3333, 0.4197], ["N", 0.3333, 0.6667, 0.4197], ["N", 0.3333, 0.1667, 0.4197], ["N", 0.5, 0.5, 0.4197], ["N", 0.6667, 0.8333, 0.4197], ["N", 0.5, 0.0, 0.4197], ["N", 0.6667, 0.3333, 0.4197], ["N", 0.8333, 0.6667, 0.4197], ["N", 0.8333, 0.1667, 0.4197], ["Ga", 0.0, 0.5, 0.3778], ["Ga", 0.1667, 0.8333, 0.3778], ["Ga", 0.0, 0.0, 0.3778], ["Ga", 0.1667, 0.3333, 0.3778], ["Ga", 0.3333, 0.6667, 0.3778], ["Ga", 0.3333, 0.1667, 0.3778], ["Ga", 0.5, 0.5, 0.3778], ["Ga", 0.6667, 0.8333, 0.3778], ["Ga", 0.5, 0.0, 0.3778], ["Ga", 0.6667, 0.3333, 0.3778], ["Ga", 0.8333, 0.6667, 0.3778], ["Ga", 0.8333, 0.1667, 0.3778], ["N", 0.1667, 0.6667, 0.3641], ["N", 0.3333, 1.0, 0.3641], ["N", 0.1667, 0.1667, 0.3641], ["N", 0.3333, 0.5, 0.3641], ["N", 0.5, 0.8333, 0.3641], ["N", 0.5, 0.3333, 0.3641], ["N", 0.6667, 0.6667, 0.3641], ["N", 0.8333, 1.0, 0.3641], ["N", 0.6667, 0.1667, 0.3641], ["N", 0.8333, 0.5, 0.3641], ["N", 0.0, 0.8333, 0.3641], ["N", 1.0, 0.3333, 0.3641], ["H", 0.3333, 1.0, 0.3423], ["H", 0.1667, 0.1667, 0.3423], ["H", 0.3333, 0.5, 0.3423], ["H", 0.5, 0.8333, 0.3423], ["H", 0.6667, 0.6667, 0.3423], ["H", 0.6667, 0.1667, 0.3423], ["H", 0.8333, 0.5, 0.3423], ["H", 0.0, 0.8333, 0.3423], ["H", 1.0, 0.3333, 0.3423], ["Ga", 0.9959, 0.5005, 0.0006], ["Ga", 0.1682, 0.8396, 0.9993], ["Ga", 0.9955, 0.9999, 0.9997], ["Ga", 0.1631, 0.3339, 0.0024], ["Ga", 0.3251, 0.6682, 0.9991], ["Ga", 0.3325, 0.1687, 0.001], ["Ga", 0.4913, 0.4981, 0.9988], ["Ga", 0.6583, 0.8312, 0.0016], ["Ga", 0.4997, 0.0062, 0.9997], ["Ga", 0.6678, 0.3367, 0.9998], ["Ga", 0.8279, 0.6645, 0.0028], ["Ga", 0.8298, 0.1672, 0.001], ["N", 0.1614, 0.6685, 0.0132], ["N", 0.333, 0.0034, 0.0142], ["N", 0.1627, 0.1651, 0.0139], ["N", 0.3292, 0.5034, 0.014], ["N", 0.4934, 0.8352, 0.0131], ["N", 0.5004, 0.3374, 0.013], ["N", 0.659, 0.6638, 0.0141], ["N", 0.8274, 0.9986, 0.0138], ["N", 0.6652, 0.17, 0.0145], ["N", 0.8319, 0.5008, 0.0147], ["N", 0.9982, 0.8336, 0.0134], ["N", 0.9967, 0.3348, 0.0144], ["Ga", 0.1663, 0.6671, 0.0552], ["Ga", 0.3336, 0.0003, 0.0556], ["Ga", 0.1661, 0.166, 0.0557], ["Ga", 0.3335, 0.5011, 0.0556], ["Ga", 0.4987, 0.8337, 0.0553], ["Ga", 0.5007, 0.3344, 0.0552], ["Ga", 0.665, 0.6657, 0.0559], ["Ga", 0.8329, 1.0, 0.0556], ["Ga", 0.6664, 0.1671, 0.0557], ["Ga", 0.8332, 0.4995, 0.0561], ["Ga", 0.0007, 0.8338, 0.0554], ["Ga", 0.9994, 0.3337, 0.0559], ["N", 0.0, 0.5, 0.0692], ["N", 0.1667, 0.8333, 0.0692], ["N", 0.0, 0.0, 0.0692], ["N", 0.1667, 0.3333, 0.0692], ["N", 0.3333, 0.6667, 0.0692], ["N", 0.3333, 0.1667, 0.0692], ["N", 0.5, 0.5, 0.0692], ["N", 0.6667, 0.8333, 0.0692], ["N", 0.5, 0.0, 0.0692], ["N", 0.6667, 0.3333, 0.0692], ["N", 0.8333, 0.6667, 0.0692], ["N", 0.8333, 0.1667, 0.0692], ["Ga", 0.0, 0.5, 0.1111], ["Ga", 0.1667, 0.8333, 0.1111], ["Ga", 0.0, 0.0, 0.1111], ["Ga", 0.1667, 0.3333, 0.1111], ["Ga", 0.3333, 0.6667, 0.1111], ["Ga", 0.3333, 0.1667, 0.1111], ["Ga", 0.5, 0.5, 0.1111], ["Ga", 0.6667, 0.8333, 0.1111], ["Ga", 0.5, 0.0, 0.1111], ["Ga", 0.6667, 0.3333, 0.1111], ["Ga", 0.8333, 0.6667, 0.1111], ["Ga", 0.8333, 0.1667, 0.1111], ["N", 0.1667, 0.6667, 0.1248], ["N", 0.3333, 1.0, 0.1248], ["N", 0.1667, 0.1667, 0.1248], ["N", 0.3333, 0.5, 0.1248], ["N", 0.5, 0.8333, 0.1248], ["N", 0.5, 0.3333, 0.1248], ["N", 0.6667, 0.6667, 0.1248], ["N", 0.8333, 1.0, 0.1248], ["N", 0.6667, 0.1667, 0.1248], ["N", 0.8333, 0.5, 0.1248], ["N", 0.0, 0.8333, 0.1248], ["N", 1.0, 0.3333, 0.1248], ["Ga", 0.1667, 0.6667, 0.1666], ["Ga", 0.3333, 1.0, 0.1666], ["Ga", 0.1667, 0.1667, 0.1666], ["Ga", 0.3333, 0.5, 0.1666], ["Ga", 0.5, 0.8333, 0.1666], ["Ga", 0.5, 0.3333, 0.1666], ["Ga", 0.6667, 0.6667, 0.1666], ["Ga", 0.8333, 1.0, 0.1666], ["Ga", 0.6667, 0.1667, 0.1666], ["Ga", 0.8333, 0.5, 0.1666], ["Ga", 0.0, 0.8333, 0.1666], ["Ga", 1.0, 0.3333, 0.1666], ["N", 0.0, 0.5, 0.1803], ["N", 0.1667, 0.8333, 0.1803], ["N", 0.0, 0.0, 0.1803], ["N", 0.1667, 0.3333, 0.1803], ["N", 0.3333, 0.6667, 0.1803], ["N", 0.3333, 0.1667, 0.1803], ["N", 0.5, 0.5, 0.1803], ["N", 0.6667, 0.8333, 0.1803], ["N", 0.5, 0.0, 0.1803], ["N", 0.6667, 0.3333, 0.1803], ["N", 0.8333, 0.6667, 0.1803], ["N", 0.8333, 0.1667, 0.1803], ["Ga", 0.0, 0.5, 0.2222], ["Ga", 0.1667, 0.8333, 0.2222], ["Ga", 0.0, 0.0, 0.2222], ["Ga", 0.1667, 0.3333, 0.2222], ["Ga", 0.3333, 0.6667, 0.2222], ["Ga", 0.3333, 0.1667, 0.2222], ["Ga", 0.5, 0.5, 0.2222], ["Ga", 0.6667, 0.8333, 0.2222], ["Ga", 0.5, 0.0, 0.2222], ["Ga", 0.6667, 0.3333, 0.2222], ["Ga", 0.8333, 0.6667, 0.2222], ["Ga", 0.8333, 0.1667, 0.2222], ["N", 0.1667, 0.6667, 0.2358], ["N", 0.3333, 1.0, 0.2358], ["N", 0.1667, 0.1667, 0.2358], ["N", 0.3333, 0.5, 0.2358], ["N", 0.5, 0.8333, 0.2358], ["N", 0.5, 0.3333, 0.2358], ["N", 0.6667, 0.6667, 0.2358], ["N", 0.8333, 1.0, 0.2358], ["N", 0.6667, 0.1667, 0.2358], ["N", 0.8333, 0.5, 0.2358], ["N", 0.0, 0.8333, 0.2358], ["N", 1.0, 0.3333, 0.2358], ["H", 0.3333, 1.0, 0.2577], ["H", 0.1667, 0.1667, 0.2577], ["H", 0.3333, 0.5, 0.2577], ["H", 0.5, 0.8333, 0.2577], ["H", 0.6667, 0.6667, 0.2577], ["H", 0.6667, 0.1667, 0.2577], ["H", 0.8333, 0.5, 0.2577], ["H", 0.0, 0.8333, 0.2577], ["H", 1.0, 0.3333, 0.2577], ["O", 0.2789, 0.0612, 0.8502], ["O", 0.4648, 0.5627, 0.8056], ["O", 0.8485, 0.1272, 0.6878], ["Hf", 0.9374, 0.1437, 0.7298], ["Al", 0.9136, 0.4801, 0.8338], ["Hf", 0.1166, 0.408, 0.8726], ["O", 0.5951, 0.6874, 0.7416], ["O", 0.6482, 0.3576, 0.6382], ["Hf", 0.144, 0.6846, 0.7218], ["O", 0.164, 0.5817, 0.6861], ["O", 0.408, 0.5271, 0.6941], ["O", 0.4065, 0.389, 0.9002], ["Al", 0.6737, 0.5179, 0.6574], ["Al", 0.4772, 0.5609, 0.8833], ["O", 0.2941, 0.8639, 0.9096], ["O", 0.8766, 0.3952, 0.7996], ["O", 0.8742, 0.3868, 0.6903], ["Hf", 0.1513, 0.85, 0.8354], ["O", 0.3242, 0.5185, 0.863], ["O", 0.3373, 0.1805, 0.9616], ["O", 0.1445, 0.2512, 0.8539], ["O", 0.7062, 0.3545, 0.9606], ["O", 0.8194, 0.8054, 0.903], ["O", 0.6718, 0.6418, 0.6843], ["Hf", 0.0039, 0.3367, 0.9369], ["O", 0.7968, 0.936, 0.739], ["O", 0.99, 0.5027, 0.9596], ["Al", 0.8333, 0.5192, 0.9422], ["Al", 0.0126, 0.793, 0.6579], ["Al", 0.6196, 0.8533, 0.73], ["O", 0.5434, 0.5427, 0.6377], ["O", 0.6531, 0.8605, 0.6404], ["O", 0.7702, 0.6027, 0.7348], ["Hf", 0.8115, 0.811, 0.9435], ["O", 0.1482, 0.3223, 0.9628], ["O", 0.6337, 0.7906, 0.9617], ["Hf", 0.3639, 0.0377, 0.9321], ["Hf", 0.0945, 0.5342, 0.7884], ["Al", 0.2332, 0.4717, 0.7042], ["O", 0.1273, 0.3314, 0.7287], ["O", 0.5577, 0.1717, 0.914], ["O", 0.2079, 0.8607, 0.9607], ["Hf", 0.1634, 0.7011, 0.9311], ["Hf", 0.4082, 0.6229, 0.7652], ["Al", 0.4672, 0.6567, 0.9459], ["O", 0.5954, 0.3491, 0.8005], ["O", 0.2507, 0.2494, 0.7957], ["O", 0.4052, 0.4399, 0.7481], ["O", 0.8002, 0.6413, 0.9629], ["O", 0.5126, 0.8522, 0.7576], ["O", 0.3332, 0.2036, 0.6376], ["O", 0.5229, 0.0518, 0.9611], ["O", 0.305, 0.0428, 0.7865], ["Hf", 0.9625, 0.3175, 0.6637], ["Hf", 0.486, 0.1957, 0.6638], ["O", 0.3575, 0.9146, 0.822], ["O", 0.777, 0.5024, 0.8482], ["Hf", 0.1246, 0.0465, 0.7833], ["O", 0.5709, 0.3815, 0.6854], ["O", 0.5885, 0.1955, 0.8526], ["O", 0.7497, 0.6728, 0.7955], ["O", 0.147, 0.7736, 0.6396], ["Hf", 0.1548, 0.1549, 0.6639], ["Hf", 0.3858, 0.9138, 0.7783], ["O", 0.0679, 0.7909, 0.6941], ["Hf", 0.2855, 0.2176, 0.8719], ["Hf", 0.4513, 0.1523, 0.8216], ["Hf", 0.2907, 0.3022, 0.936], ["Al", 0.1826, 0.6389, 0.6507], ["O", 0.0261, 0.7635, 0.8679], ["O", 0.1176, 0.4475, 0.8287], ["O", 0.6421, 0.333, 0.7372], ["O", 0.0195, 0.8879, 0.7526], ["O", 0.1165, 0.2844, 0.9093], ["O", 0.5097, 0.0401, 0.6408], ["Hf", 0.7053, 0.2882, 0.7741], ["Hf", 0.5732, 0.4979, 0.7203], ["O", 0.0597, 0.2017, 0.6307], ["O", 0.3226, 0.6708, 0.9589], ["O", 0.0548, 0.6426, 0.82], ["O", 0.9621, 0.9722, 0.9612], ["O", 0.6318, 0.6083, 0.8629], ["O", 0.3, 0.1029, 0.6861], ["Hf", 0.7141, 0.3094, 0.8832], ["O", 0.1146, 0.5138, 0.91], ["O", 0.9707, 0.6688, 0.9221], ["O", 0.4255, 0.338, 0.8409], ["O", 0.0386, 0.9576, 0.6435], ["O", 0.5771, 0.8543, 0.6937], ["O", 0.8039, 0.1837, 0.6374], ["O", 0.2884, 0.703, 0.7858], ["O", 0.7401, 0.4757, 0.9072], ["Hf", 0.8099, 0.7603, 0.7574], ["O", 0.8484, 0.6552, 0.6425], ["O", 0.0398, 0.91, 0.8144], ["O", 0.4432, 0.49, 0.9593], ["O", 0.8194, 0.2684, 0.915], ["O", 0.829, 0.1857, 0.9619], ["O", 0.2663, 0.8769, 0.7384], ["Al", 0.2258, 0.3043, 0.7575], ["O", 0.2839, 0.6137, 0.7316], ["Hf", 0.2776, 0.4057, 0.8207], ["Hf", 0.1705, 0.9915, 0.7193], ["Al", 0.7332, 0.2812, 0.7126], ["O", 0.2388, 0.1538, 0.744], ["O", 0.6046, 0.1432, 0.6905], ["Hf", 0.6209, 0.5249, 0.8221], ["O", 0.0484, 0.0627, 0.7006], ["O", 0.0232, 0.5731, 0.7523], ["O", 0.915, 0.3839, 0.8645], ["O", 0.5667, 0.103, 0.7893], ["O", 0.3483, 0.6684, 0.6399], ["O", 0.1501, 0.3359, 0.6756], ["O", 0.4996, 0.672, 0.9107], ["Al", 0.6804, 0.1936, 0.9435], ["Hf", 0.8373, 0.6583, 0.8827], ["O", 0.8011, 0.2188, 0.7414], ["Hf", 0.5262, 0.6766, 0.6662], ["Hf", 0.6664, 0.0262, 0.6653], ["O", 0.0218, 0.1455, 0.7676], ["O", 0.0423, 0.4854, 0.6355], ["O", 0.2166, 0.4454, 0.7796], ["O", 0.2612, 0.1264, 0.9113]]}, "structure_after_r2scan": {"lattice_angstrom": [[9.567, 5.524, 0.0], [-9.567, 5.524, 0.0], [0.0, 0.0, 46.764]], "sites_fractional": [["Ga", 0.0039, 0.4967, 0.5972], ["Ga", 0.1672, 0.8282, 0.6001], ["Ga", 0.0083, 0.0071, 0.6044], ["Ga", 0.1553, 0.3162, 0.599], ["Ga", 0.3404, 0.6652, 0.5995], ["Ga", 0.3356, 0.171, 0.5984], ["Ga", 0.5033, 0.4999, 0.5994], ["Ga", 0.6696, 0.8373, 0.6009], ["Ga", 0.5013, 0.0033, 0.6011], ["Ga", 0.6684, 0.3346, 0.5997], ["Ga", 0.8372, 0.6666, 0.6012], ["Ga", 0.8332, 0.1669, 0.5989], ["N", 0.1729, 0.6659, 0.5856], ["N", 0.3327, 0.9985, 0.5876], ["N", 0.1685, 0.1598, 0.5843], ["N", 0.3293, 0.4913, 0.5877], ["N", 0.5024, 0.8362, 0.5866], ["N", 0.5032, 0.3356, 0.5851], ["N", 0.6719, 0.671, 0.5867], ["N", 0.8386, 0.0004, 0.5878], ["N", 0.6654, 0.1671, 0.5857], ["N", 0.8372, 0.501, 0.5865], ["N", 0.0021, 0.8338, 0.5878], ["N", 0.9982, 0.3293, 0.5843], ["Ga", 0.1679, 0.6672, 0.5442], ["Ga", 0.3333, 0.9997, 0.5451], ["Ga", 0.1662, 0.1648, 0.5438], ["Ga", 0.3324, 0.4982, 0.545], ["Ga", 0.5007, 0.8344, 0.5448], ["Ga", 0.5003, 0.3337, 0.5441], ["Ga", 0.6682, 0.668, 0.5449], ["Ga", 0.835, 0.9998, 0.5454], ["Ga", 0.6662, 0.1668, 0.5444], ["Ga", 0.8333, 0.5004, 0.5446], ["Ga", 0.0, 0.8341, 0.5456], ["Ga", 0.9997, 0.3324, 0.5435], ["N", 0.0, 0.5, 0.5308], ["N", 0.1667, 0.8333, 0.5308], ["N", 0.0, 0.0, 0.5308], ["N", 0.1667, 0.3333, 0.5308], ["N", 0.3333, 0.6667, 0.5308], ["N", 0.3333, 0.1667, 0.5308], ["N", 0.5, 0.5, 0.5308], ["N", 0.6667, 0.8333, 0.5308], ["N", 0.5, 0.0, 0.5308], ["N", 0.6667, 0.3333, 0.5308], ["N", 0.8333, 0.6667, 0.5308], ["N", 0.8333, 0.1667, 0.5308], ["Ga", 0.0, 0.5, 0.4889], ["Ga", 0.1667, 0.8333, 0.4889], ["Ga", 0.0, 0.0, 0.4889], ["Ga", 0.1667, 0.3333, 0.4889], ["Ga", 0.3333, 0.6667, 0.4889], ["Ga", 0.3333, 0.1667, 0.4889], ["Ga", 0.5, 0.5, 0.4889], ["Ga", 0.6667, 0.8333, 0.4889], ["Ga", 0.5, 0.0, 0.4889], ["Ga", 0.6667, 0.3333, 0.4889], ["Ga", 0.8333, 0.6667, 0.4889], ["Ga", 0.8333, 0.1667, 0.4889], ["N", 0.1667, 0.6667, 0.4752], ["N", 0.3333, 1.0, 0.4752], ["N", 0.1667, 0.1667, 0.4752], ["N", 0.3333, 0.5, 0.4752], ["N", 0.5, 0.8333, 0.4752], ["N", 0.5, 0.3333, 0.4752], ["N", 0.6667, 0.6667, 0.4752], ["N", 0.8333, 1.0, 0.4752], ["N", 0.6667, 0.1667, 0.4752], ["N", 0.8333, 0.5, 0.4752], ["N", 0.0, 0.8333, 0.4752], ["N", 1.0, 0.3333, 0.4752], ["Ga", 0.1667, 0.6667, 0.4334], ["Ga", 0.3333, 1.0, 0.4334], ["Ga", 0.1667, 0.1667, 0.4334], ["Ga", 0.3333, 0.5, 0.4334], ["Ga", 0.5, 0.8333, 0.4334], ["Ga", 0.5, 0.3333, 0.4334], ["Ga", 0.6667, 0.6667, 0.4334], ["Ga", 0.8333, 1.0, 0.4334], ["Ga", 0.6667, 0.1667, 0.4334], ["Ga", 0.8333, 0.5, 0.4334], ["Ga", 0.0, 0.8333, 0.4334], ["Ga", 1.0, 0.3333, 0.4334], ["N", 0.0, 0.5, 0.4197], ["N", 0.1667, 0.8333, 0.4197], ["N", 0.0, 0.0, 0.4197], ["N", 0.1667, 0.3333, 0.4197], ["N", 0.3333, 0.6667, 0.4197], ["N", 0.3333, 0.1667, 0.4197], ["N", 0.5, 0.5, 0.4197], ["N", 0.6667, 0.8333, 0.4197], ["N", 0.5, 0.0, 0.4197], ["N", 0.6667, 0.3333, 0.4197], ["N", 0.8333, 0.6667, 0.4197], ["N", 0.8333, 0.1667, 0.4197], ["Ga", 0.0, 0.5, 0.3778], ["Ga", 0.1667, 0.8333, 0.3778], ["Ga", 0.0, 0.0, 0.3778], ["Ga", 0.1667, 0.3333, 0.3778], ["Ga", 0.3333, 0.6667, 0.3778], ["Ga", 0.3333, 0.1667, 0.3778], ["Ga", 0.5, 0.5, 0.3778], ["Ga", 0.6667, 0.8333, 0.3778], ["Ga", 0.5, 0.0, 0.3778], ["Ga", 0.6667, 0.3333, 0.3778], ["Ga", 0.8333, 0.6667, 0.3778], ["Ga", 0.8333, 0.1667, 0.3778], ["N", 0.1667, 0.6667, 0.3641], ["N", 0.3333, 1.0, 0.3641], ["N", 0.1667, 0.1667, 0.3641], ["N", 0.3333, 0.5, 0.3641], ["N", 0.5, 0.8333, 0.3641], ["N", 0.5, 0.3333, 0.3641], ["N", 0.6667, 0.6667, 0.3641], ["N", 0.8333, 1.0, 0.3641], ["N", 0.6667, 0.1667, 0.3641], ["N", 0.8333, 0.5, 0.3641], ["N", 0.0, 0.8333, 0.3641], ["N", 1.0, 0.3333, 0.3641], ["H", 0.3333, 1.0, 0.3423], ["H", 0.1667, 0.1667, 0.3423], ["H", 0.3333, 0.5, 0.3423], ["H", 0.5, 0.8333, 0.3423], ["H", 0.6667, 0.6667, 0.3423], ["H", 0.6667, 0.1667, 0.3423], ["H", 0.8333, 0.5, 0.3423], ["H", 0.0, 0.8333, 0.3423], ["H", 1.0, 0.3333, 0.3423], ["Ga", 0.9976, 0.5007, 0.0003], ["Ga", 0.1701, 0.8397, 0.9991], ["Ga", 0.9971, 0.9998, 0.9995], ["Ga", 0.1648, 0.334, 0.0021], ["Ga", 0.327, 0.6682, 0.999], ["Ga", 0.3339, 0.1685, 0.0007], ["Ga", 0.4931, 0.4984, 0.9987], ["Ga", 0.6602, 0.8317, 0.0014], ["Ga", 0.5016, 0.0067, 0.9995], ["Ga", 0.6695, 0.3367, 0.9994], ["Ga", 0.8295, 0.6645, 0.0024], ["Ga", 0.8315, 0.1675, 0.0007], ["N", 0.1633, 0.6687, 0.0131], ["N", 0.3348, 0.0036, 0.0141], ["N", 0.1643, 0.1653, 0.0138], ["N", 0.3309, 0.5034, 0.014], ["N", 0.4952, 0.8357, 0.013], ["N", 0.5021, 0.3376, 0.0129], ["N", 0.6609, 0.6642, 0.014], ["N", 0.8291, 0.9989, 0.0136], ["N", 0.6669, 0.1705, 0.0144], ["N", 0.8335, 0.501, 0.0145], ["N", 0.9998, 0.8335, 0.0132], ["N", 0.9984, 0.3352, 0.0142], ["Ga", 0.1664, 0.6671, 0.0551], ["Ga", 0.3338, 0.0004, 0.0555], ["Ga", 0.1662, 0.166, 0.0556], ["Ga", 0.3336, 0.5011, 0.0555], ["Ga", 0.4989, 0.8339, 0.0552], ["Ga", 0.5009, 0.3345, 0.055], ["Ga", 0.6652, 0.6657, 0.0557], ["Ga", 0.833, 0.0, 0.0554], ["Ga", 0.6665, 0.1672, 0.0555], ["Ga", 0.8334, 0.4995, 0.0559], ["Ga", 0.0008, 0.8337, 0.0552], ["Ga", 0.9996, 0.3337, 0.0558], ["N", 0.0, 0.5, 0.0692], ["N", 0.1667, 0.8333, 0.0692], ["N", 0.0, 0.0, 0.0692], ["N", 0.1667, 0.3333, 0.0692], ["N", 0.3333, 0.6667, 0.0692], ["N", 0.3333, 0.1667, 0.0692], ["N", 0.5, 0.5, 0.0692], ["N", 0.6667, 0.8333, 0.0692], ["N", 0.5, 0.0, 0.0692], ["N", 0.6667, 0.3333, 0.0692], ["N", 0.8333, 0.6667, 0.0692], ["N", 0.8333, 0.1667, 0.0692], ["Ga", 0.0, 0.5, 0.1111], ["Ga", 0.1667, 0.8333, 0.1111], ["Ga", 0.0, 0.0, 0.1111], ["Ga", 0.1667, 0.3333, 0.1111], ["Ga", 0.3333, 0.6667, 0.1111], ["Ga", 0.3333, 0.1667, 0.1111], ["Ga", 0.5, 0.5, 0.1111], ["Ga", 0.6667, 0.8333, 0.1111], ["Ga", 0.5, 0.0, 0.1111], ["Ga", 0.6667, 0.3333, 0.1111], ["Ga", 0.8333, 0.6667, 0.1111], ["Ga", 0.8333, 0.1667, 0.1111], ["N", 0.1667, 0.6667, 0.1248], ["N", 0.3333, 1.0, 0.1248], ["N", 0.1667, 0.1667, 0.1248], ["N", 0.3333, 0.5, 0.1248], ["N", 0.5, 0.8333, 0.1248], ["N", 0.5, 0.3333, 0.1248], ["N", 0.6667, 0.6667, 0.1248], ["N", 0.8333, 1.0, 0.1248], ["N", 0.6667, 0.1667, 0.1248], ["N", 0.8333, 0.5, 0.1248], ["N", 0.0, 0.8333, 0.1248], ["N", 1.0, 0.3333, 0.1248], ["Ga", 0.1667, 0.6667, 0.1666], ["Ga", 0.3333, 1.0, 0.1666], ["Ga", 0.1667, 0.1667, 0.1666], ["Ga", 0.3333, 0.5, 0.1666], ["Ga", 0.5, 0.8333, 0.1666], ["Ga", 0.5, 0.3333, 0.1666], ["Ga", 0.6667, 0.6667, 0.1666], ["Ga", 0.8333, 1.0, 0.1666], ["Ga", 0.6667, 0.1667, 0.1666], ["Ga", 0.8333, 0.5, 0.1666], ["Ga", 0.0, 0.8333, 0.1666], ["Ga", 1.0, 0.3333, 0.1666], ["N", 0.0, 0.5, 0.1803], ["N", 0.1667, 0.8333, 0.1803], ["N", 0.0, 0.0, 0.1803], ["N", 0.1667, 0.3333, 0.1803], ["N", 0.3333, 0.6667, 0.1803], ["N", 0.3333, 0.1667, 0.1803], ["N", 0.5, 0.5, 0.1803], ["N", 0.6667, 0.8333, 0.1803], ["N", 0.5, 0.0, 0.1803], ["N", 0.6667, 0.3333, 0.1803], ["N", 0.8333, 0.6667, 0.1803], ["N", 0.8333, 0.1667, 0.1803], ["Ga", 0.0, 0.5, 0.2222], ["Ga", 0.1667, 0.8333, 0.2222], ["Ga", 0.0, 0.0, 0.2222], ["Ga", 0.1667, 0.3333, 0.2222], ["Ga", 0.3333, 0.6667, 0.2222], ["Ga", 0.3333, 0.1667, 0.2222], ["Ga", 0.5, 0.5, 0.2222], ["Ga", 0.6667, 0.8333, 0.2222], ["Ga", 0.5, 0.0, 0.2222], ["Ga", 0.6667, 0.3333, 0.2222], ["Ga", 0.8333, 0.6667, 0.2222], ["Ga", 0.8333, 0.1667, 0.2222], ["N", 0.1667, 0.6667, 0.2358], ["N", 0.3333, 1.0, 0.2358], ["N", 0.1667, 0.1667, 0.2358], ["N", 0.3333, 0.5, 0.2358], ["N", 0.5, 0.8333, 0.2358], ["N", 0.5, 0.3333, 0.2358], ["N", 0.6667, 0.6667, 0.2358], ["N", 0.8333, 1.0, 0.2358], ["N", 0.6667, 0.1667, 0.2358], ["N", 0.8333, 0.5, 0.2358], ["N", 0.0, 0.8333, 0.2358], ["N", 1.0, 0.3333, 0.2358], ["H", 0.3333, 1.0, 0.2577], ["H", 0.1667, 0.1667, 0.2577], ["H", 0.3333, 0.5, 0.2577], ["H", 0.5, 0.8333, 0.2577], ["H", 0.6667, 0.6667, 0.2577], ["H", 0.6667, 0.1667, 0.2577], ["H", 0.8333, 0.5, 0.2577], ["H", 0.0, 0.8333, 0.2577], ["H", 1.0, 0.3333, 0.2577], ["O", 0.2805, 0.0621, 0.8498], ["O", 0.4686, 0.562, 0.8053], ["O", 0.8507, 0.1275, 0.6878], ["Hf", 0.9397, 0.1424, 0.7301], ["Al", 0.9173, 0.4804, 0.8336], ["Hf", 0.1207, 0.4083, 0.8722], ["O", 0.5976, 0.6863, 0.7415], ["O", 0.647, 0.3561, 0.6381], ["Hf", 0.1463, 0.682, 0.7218], ["O", 0.1629, 0.5772, 0.686], ["O", 0.4093, 0.5271, 0.6938], ["O", 0.4103, 0.3903, 0.9003], ["Al", 0.6728, 0.5158, 0.6574], ["Al", 0.481, 0.5618, 0.8832], ["O", 0.2975, 0.8635, 0.9092], ["O", 0.8794, 0.3935, 0.7997], ["O", 0.8737, 0.3857, 0.6901], ["Hf", 0.1547, 0.8505, 0.8352], ["O", 0.3283, 0.5195, 0.8629], ["O", 0.3401, 0.1796, 0.9615], ["O", 0.1482, 0.2516, 0.8537], ["O", 0.7095, 0.3539, 0.9603], ["O", 0.825, 0.8057, 0.9029], ["O", 0.6735, 0.641, 0.6841], ["Hf", 0.0074, 0.3363, 0.9365], ["O", 0.7995, 0.9351, 0.7388], ["O", 0.9929, 0.5028, 0.9595], ["Al", 0.8362, 0.5186, 0.9418], ["Al", 0.0117, 0.7909, 0.6582], ["Al", 0.6223, 0.8523, 0.7302], ["O", 0.5435, 0.5417, 0.6376], ["O", 0.6532, 0.8604, 0.6401], ["O", 0.775, 0.6049, 0.7343], ["Hf", 0.8141, 0.8114, 0.9431], ["O", 0.1512, 0.3221, 0.9627], ["O", 0.6362, 0.7905, 0.9616], ["Hf", 0.3677, 0.0374, 0.9316], ["Hf", 0.0976, 0.5332, 0.7884], ["Al", 0.2349, 0.4697, 0.7042], ["O", 0.1305, 0.3289, 0.7285], ["O", 0.5611, 0.1708, 0.9137], ["O", 0.2107, 0.8596, 0.9606], ["Hf", 0.1665, 0.7008, 0.9307], ["Hf", 0.4112, 0.6217, 0.7652], ["Al", 0.4701, 0.6569, 0.9458], ["O", 0.5972, 0.3491, 0.8002], ["O", 0.2559, 0.2486, 0.7958], ["O", 0.4073, 0.4382, 0.7479], ["O", 0.8039, 0.6417, 0.9625], ["O", 0.5151, 0.8506, 0.7576], ["O", 0.3332, 0.1998, 0.6375], ["O", 0.5262, 0.0518, 0.9609], ["O", 0.3013, 0.0355, 0.7869], ["Hf", 0.9638, 0.3165, 0.6642], ["Hf", 0.4862, 0.1939, 0.6642], ["O", 0.3621, 0.9141, 0.8221], ["O", 0.7804, 0.5012, 0.8483], ["Hf", 0.1242, 0.0454, 0.7839], ["O", 0.5697, 0.38, 0.6852], ["O", 0.5907, 0.1973, 0.8522], ["O", 0.7531, 0.6699, 0.7953], ["O", 0.1454, 0.7708, 0.6396], ["Hf", 0.1559, 0.1521, 0.6644], ["Hf", 0.3878, 0.9115, 0.7785], ["O", 0.0692, 0.7892, 0.6941], ["Hf", 0.2895, 0.2188, 0.8715], ["Hf", 0.453, 0.1517, 0.8211], ["Hf", 0.2941, 0.3016, 0.9357], ["Al", 0.1821, 0.6367, 0.6509], ["O", 0.0304, 0.7614, 0.8677], ["O", 0.1226, 0.4495, 0.8287], ["O", 0.6453, 0.3344, 0.7371], ["O", 0.0216, 0.887, 0.7531], ["O", 0.1203, 0.2844, 0.9093], ["O", 0.5109, 0.0393, 0.6407], ["Hf", 0.7077, 0.2888, 0.7742], ["Hf", 0.5769, 0.4971, 0.7204], ["O", 0.0603, 0.1985, 0.6306], ["O", 0.3251, 0.67, 0.9589], ["O", 0.0573, 0.6429, 0.8196], ["O", 0.9654, 0.9714, 0.961], ["O", 0.6353, 0.6089, 0.8629], ["O", 0.301, 0.1022, 0.6865], ["Hf", 0.7181, 0.309, 0.8827], ["O", 0.1196, 0.5139, 0.9099], ["O", 0.9737, 0.6667, 0.9215], ["O", 0.4289, 0.3405, 0.8409], ["O", 0.0386, 0.9553, 0.6436], ["O", 0.5796, 0.8537, 0.6938], ["O", 0.8052, 0.1833, 0.6375], ["O", 0.291, 0.7011, 0.7859], ["O", 0.743, 0.4742, 0.907], ["Hf", 0.8122, 0.7596, 0.7575], ["O", 0.8478, 0.6535, 0.6423], ["O", 0.0394, 0.9087, 0.8151], ["O", 0.446, 0.4903, 0.9593], ["O", 0.8231, 0.2681, 0.9147], ["O", 0.8314, 0.1849, 0.9617], ["O", 0.2686, 0.8746, 0.738], ["Al", 0.2284, 0.3024, 0.7576], ["O", 0.2856, 0.6116, 0.7314], ["Hf", 0.2818, 0.406, 0.8205], ["Hf", 0.1719, 0.989, 0.7198], ["Al", 0.735, 0.2801, 0.7128], ["O", 0.2403, 0.1512, 0.7444], ["O", 0.6064, 0.1428, 0.6906], ["Hf", 0.6239, 0.5246, 0.8221], ["O", 0.0493, 0.0595, 0.7009], ["O", 0.0259, 0.5697, 0.7521], ["O", 0.9189, 0.3835, 0.8642], ["O", 0.5676, 0.1032, 0.7886], ["O", 0.3481, 0.6676, 0.6399], ["O", 0.1517, 0.334, 0.6755], ["O", 0.5041, 0.6728, 0.9107], ["Al", 0.6837, 0.1929, 0.9431], ["Hf", 0.8416, 0.6578, 0.8826], ["O", 0.803, 0.2178, 0.7414], ["Hf", 0.5283, 0.6765, 0.6666], ["Hf", 0.6678, 0.0257, 0.6656], ["O", 0.0244, 0.1462, 0.7679], ["O", 0.0432, 0.4833, 0.6353], ["O", 0.219, 0.4433, 0.7795], ["O", 0.2665, 0.1269, 0.911]]}, "definitions": "The barrier for holes is the channel's valence edge less the insulator's, and that for electrons is the insulator's conduction edge less the channel's. By our own rule, the glass's valence edge passes over one filled level for every 20 anions, which in oxides usually puts it 0.2 to 0.7 eV under the highest, and with nitrogen can put it further. Its conduction edge passes over up to as many empty levels that are spread over fewer than ten atoms.", "notes_on_the_results": {"known_limit": "Against 12 measured cases on GaN and SiC, ten of this method's conduction edges were within about 0.8 eV, as often high as low. MgO's was about 3 eV too low, and that of an oxide of Al and Ti 1.5 eV too high. So a change in the barrier for electrons between insulators was no better than predicting none. "}, "run_times": ["r²SCAN and HSE06 on the channel's crystal (4 atoms): 11 s on 16 vCPUs (Intel Xeon).", "melt, quench and vibrations of the glass with PET-MAD, 6 runs (114 atoms): 2,317 to 2,909 s each on 4 vCPUs (AMD EPYC).", "r²SCAN relaxation of the glass in the DFT code, 6 runs (114 atoms): 196 to 564 s each on 16 vCPUs (AMD EPYC, Intel Xeon).", "levels of the glass in the DFT code, once with HSE06 and twice with dielectric-dependent PBE0, 6 runs (114 atoms): 466 to 752 s each on 16 vCPUs (AMD EPYC).", "melt and quench of the insulator on the channel with PET-MAD, 10 runs (291 atoms): 1,087 to 5,585 s each on 16 vCPUs (AMD EPYC, Intel Xeon).", "r²SCAN relaxation of the stack in the DFT code, 10 runs (381 atoms): 429 to 1,017 s each on 16 vCPUs (AMD EPYC, Intel Xeon)."]}